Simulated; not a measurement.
{"formula": "FeNi2Pd8", "space_group": "C2/m", "property": "Bader charges", "method": {"name": "r²SCAN, with Bader's analysis of the density", "program": "our DFT code", "known_error": "In our tests on over 100 crystals, our DFT code's and VASP's mean charges of an element differed by 0.01 e in the median, and by about 0.3 e at most, in perchlorates, where our DFT code's match a calculation with all the electrons."}, "notes": ["A Bader charge is not an oxidation state: in a salt it's usually smaller, and in an alloy it also counts how the atoms share the space.", "Our own script averages the atoms' charges, and gives any maximum of the density on a bond between two like atoms of a non-metal or metalloid to those atoms.", "Electrons between the atoms, as in an electride, count as an atom's unless the density has a maximum there.", "The remaining notes are on the crystal's structure and ground state.", "r²SCAN puts the magnetic metals Cr, Fe and Co too low in energy beside many of their compounds, so one that has been made can seem unstable, most of all where that element is among its competing phases.", "r²SCAN can give a metal moments that are too large, or that the real one lacks, and can choose the wrong order."], "structure": {"cell": {"a": 13.649, "b": 3.893, "c": 6.075, "beta": 106.06}, "sites": [["Fe", "2a", 0, 0, 0], ["Ni", "4i", 0.2756, 0, 0.3626], ["Pd", "4i", 0.098, 0, 0.4547], ["Pd", "4i", 0.1804, 0, 0.917], ["Pd", "4i", 0.3598, 0, 0.8075], ["Pd", "4i", 0.4538, 0, 0.2689]], "relaxed_in": "r²SCAN", "starting_structure": "a calculated one from the Alexandria database"}, "values": {"mean_charges_e": {"Fe": 0.86, "Ni": 0.35, "Pd": -0.2}, "mean_basin_volumes_Å3": {"Fe": 10.6, "Ni": 11.1, "Pd": 15.3}}, "ground_state": {"method": "r²SCAN", "program": "our DFT code", "energy_above_hull_meV_per_atom": 33, "magnetic_order": "ferromagnetic"}, "run_times": {"this_property": ["Our DFT code, r²SCAN single point with Bader charges (11 atoms, 600 k-points, spin-polarised): 64 s on 16 vCPUs (Intel Xeon)."]}}